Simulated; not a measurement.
{"formula": "ZnGeAsP", "space_group": "Cc", "property": "quasiparticle band gap", "method": {"name": "G₀W₀ from r²SCAN, without phonons or spin–orbit coupling, but for the values that name the coupling", "program": "dft", "known_error": "In our tests on 44 semiconductors without heavy atoms, none an oxide, G₀W₀ from r²SCAN missed the measured band gap by 0.15 eV on average, and was more often too wide."}, "notes": ["For the gap with spin–orbit coupling, each band edge is moved as the coupling moves it in r²SCAN.", "The DFT code gives the quasiparticle levels, and our own scripts extrapolate them in plane waves and k-points and interpolate them onto a denser mesh of k-points.", "Coordinates of k are in the reciprocal axes of the conventional cell."], "caution": "Some of these results are doubtful; see the notes after them.", "values": {"band_gap_eV": 1.67, "gap_type": "indirect, but nearly direct", "valence_top_at": "Γ", "conduction_bottom_at": "zone-boundary point k = (0, 1, 0)", "least_direct_gap_eV": 1.7, "least_direct_gap_at": "Γ", "numerical_error_eV": 0.06, "quasiparticle_weight_at_valence_top": 0.77, "quasiparticle_weight_at_conduction_bottom": 0.78, "gap_between_the_same_states_in_r²SCAN_eV": 1.15, "gap_between_the_same_states_with_bare_exchange_eV": 6.4, "band_gap_with_spin_orbit_eV": 1.64, "least_direct_gap_with_spin_orbit_eV": 1.66}, "structure": {"cell": {"a": 7.87, "b": 7.863, "c": 6.72, "beta": 125.5}, "sites": [["Zn", "4a", 0, 0.1345, 0], ["Ge", "4a", 0.0136, 0.3798, 0.5001], ["As", "4a", 0.1341, 0.1245, 0.7501], ["P", "4a", 0.1317, 0.3781, 0.2505]], "relaxed_in": "r²SCAN", "starting_structure": "a calculated one from the Open Quantum Materials Database"}, "ground_state": {"method": "r²SCAN", "program": "dft", "energy_above_hull_meV_per_atom": 3, "band_gap_eV": 1.15, "magnetic_order": "none"}, "notes_on_the_results": {"notes": ["Other k-points, in another valley or along a flat band, lie so near an edge in energy that whether the gap is direct is too close to tell. Taken at face value, the conduction band is 0.02 eV higher at Γ than at the zone-boundary point k = (0, 1, 0).", "On 72 k-points, with the screening and the empty bands cut off at 100 eV, G₀W₀'s gap is an unconverged 1.67 eV. Extrapolating the mesh, from 32 and 72 points, changes that by +0.03 eV. Extrapolating the basis, by runs with harder PAW files and cutoffs of up to 260 eV on a coarser mesh, and by a remainder that is fitted to higher cutoffs in small cells, changes it by −0.03 eV. The numerical error is about ±0.06 eV, mostly from the basis."]}, "run_times": {"this_property": ["G₀W₀@r²SCAN quasiparticle energies with their ground state, 5 runs (8 atoms): from 7 s (4 k-points, 430 bands, 100 eV screening cutoff) to 85 s (4 k-points, 1,665 bands, 260 eV screening cutoff) on 4 vCPUs (AMD EPYC), summing to 3.1 min.", "G₀W₀@r²SCAN quasiparticle energies with their ground state (8 atoms, 72 k-points, 430 bands, 100 eV screening cutoff): 39 s on 16 vCPUs (AMD EPYC).", "r²SCAN single point with band energies (8 atoms, 60 k-points, bands at 29 k-points): 11 s on 4 vCPUs (AMD EPYC).", "r²SCAN+SOC single point with band energies (8 atoms, 60 k-points, with a search for the band edges over many further k-points): 12 s on 16 vCPUs (AMD EPYC).", "Together these used 27 vCPU-minutes."]}}